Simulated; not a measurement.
{"formula": "Hf2TiSe6", "space_group": "C2/m", "property": "orbital make-up of the electronic states", "method": {"name": "r²SCAN+rVV10, with Löwdin's projections of the states", "program": "our DFT code", "known_error": "In our tests on 61 crystals, our DFT code and VASP agreed within 0.05 eV on a centre and 1 point on a share nine times in ten, but another choice of orbitals often changes a share by 10 to 60% of itself, and typically moves a centre by 0.1 eV, or by 0.3 for an early metal's d and 0.7 for a metal's p."}, "notes": ["Our DFT code projects the states on free atoms' orbitals, made orthogonal by Löwdin's method, and our own script averages over energy, so counts and shares are approximate.", "A shell's centre is the mean energy of the middle 80% of its filled states, over all its element's atoms, and its marks are the means around their 10% and 90% points. Its count includes its share of the bonds, so a formally empty shell has one too.", "Energies are from the valence-band top, and states are counted down to −17 eV. A shell may have gaps between its marks, so its centre is a mean and needn't be a level. Weight in a distant band can pull a mark far out, and the centre too.", "The shares of the highest filled and the lowest empty state are means over any states that are degenerate with them. Those within 0.3 eV can differ, since a flatter band nearby can outweigh that state.", "The rest of the states lies in shells that aren't named, such as most elements' outer s, or in no orbital, as between the atoms. Most metals' empty p shells aren't projected on, so their neighbours' counts and shares take in part of that weight.", "These states are calculated without spin–orbit coupling, which would split Hf 5d and Se 4p, and could mix or swap the make-up of the band edges.", "The remaining notes are on the crystal's structure and ground state.", "With spin–orbit coupling a gap in r²SCAN+rVV10 is usually too narrow, so it needn't be nearer the real one than the gap without."], "caution": "The crystal's structure or ground state is in some doubt; see the notes after the results.", "structure": {"cell": {"a": 16.48, "b": 3.692, "c": 7.654, "beta": 105.94}, "sites": [["Hf", "4i", 0.3354, 0, 0.669], ["Ti", "2a", 0, 0, 0], ["Se", "4i", 0.1621, 0, 0.0808], ["Se", "4i", 0.1664, 0, 0.5824], ["Se", "4i", 0.5021, 0, 0.7652]], "relaxed_in": "r²SCAN+rVV10", "starting_structure": "a calculated one from the Alexandria database"}, "values": {"filled_shells": {"Hf 5d": {"electrons_per_atom": 2.7, "centre_eV": null, "lower_mark_eV": null, "upper_mark_eV": -1.8}, "Ti 3d": {"electrons_per_atom": 2.6, "centre_eV": -2.93, "lower_mark_eV": null, "upper_mark_eV": -1.6}, "Se 4p": {"electrons_per_atom": 4.5, "centre_eV": -2.8, "lower_mark_eV": -4.5, "upper_mark_eV": -1.2}}, "shares_within_0.3_eV_of_the_valence_band_top_percent": {"Se 4p": 91, "Ti 3d": 4, "Hf 5d": 3, "the rest": 2}, "shares_within_0.3_eV_of_the_conduction_band_bottom_percent": {"Ti 3d": 63, "Hf 5d": 18, "Se 4p": 14, "the rest": 5}, "shares_of_the_highest_filled_state_percent": {"Se 4p": 98, "the rest": 2}, "shares_of_the_lowest_empty_state_percent": {"Ti 3d": 64, "Hf 5d": 18, "Se 4p": 12, "the rest": 5}}, "ground_state": {"method": "r²SCAN+rVV10", "program": "our DFT code", "energy_above_hull_meV_per_atom": 21, "magnetic_order": "none"}, "notes_on_the_results": {"notes": ["Part of Hf 5d lies far down, among the s bands, which pull its lower mark down to −11.1 eV, and can pull its centre too, which comes out at −3.79 eV, so neither is given as a value.", "Part of Ti 3d lies far down, among the s bands, which pull its lower mark down to −6.8 eV, so that isn't given as a value.", "The remaining notes are on the crystal's structure and ground state.", "In r²SCAN+rVV10, a gap as narrow as this crystal's is often half the real one, or less."]}, "run_times": {"this_property": ["Our DFT code, r²SCAN+rVV10 single point with density of states (9 atoms, 256 k-points, 2,048-point k-mesh for the density of states): 60 s on 16 vCPUs (AMD EPYC)."]}}